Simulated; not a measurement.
{"formula": "CaMg2Au4", "space_group": "I4/mmm", "property": "phonon-limited electrical resistivity", "method": {"name": "Harmonic phonons and their coupling to the electrons by linear response in r²SCAN, without spin–orbit coupling, and then the Boltzmann equation, whose result our own script scales to the converged plasma energy", "program": "dft", "known_error": "In our tests it gave 0.35 to 1.6 times the measured resistivities of 37 compounds, and typically 0.85 times."}, "notes": ["The mesh of phonons stands for a supercell 11 Å wide. The electrons' smearing of 0.4 eV, with which the phonons were calculated, can hide a weak charge-density wave. For the sums over the Fermi surface, the phonons and their coupling were interpolated onto a much denser mesh.", "The resistivity that is given without an axis is the inverse of the conductivity's mean over directions, the mean free path is a mean too, and the plasma energy a root mean square.", "The mean free path isn't scaled to the converged plasma energy, and its convergence with the mesh for the Fermi surface wasn't checked. With an eighth of the points on the mesh for the Fermi surface, the resistivity comes out within 1%, and the wire's differs by under 1%. The full mesh's density of states is within 3% of the converged one. The phonons' own mesh wasn't refined.", "Spin–orbit coupling is left out, which may matter with Au.", "In our tests on 20 superconductors, λ in r²SCAN was typically 1.5 times the value inferred from experiment."], "structure": {"cell": {"a": 7.003, "c": 5.591}, "sites": [["Ca", "2a", 0, 0, 0], ["Mg", "4d", 0, 0.5, 0.25], ["Au", "8h", 0.2997, 0.2997, 0]], "relaxed_in": "r²SCAN", "starting_structure": "a calculated one from the Alexandria database"}, "values": {"resistivity_300K_microohm_cm": 11, "resistivity_by_axis_300K_microohm_cm": {"a": 9.9, "c": 14}, "resistivity_rise_300K_percent_per_K": 0.35, "resistivity_77K_microohm_cm": 2.3, "resistivity_of_8nm_wire_along_best_of_three_axes_300K_microohm_cm": 28, "current_weighted_mean_free_path_300K_nm": 16, "drude_lifetime_300K_fs": 15, "electronic_thermal_conductivity_by_wiedemann_franz_300K_W_per_m_K": 66, "plasma_energy_eV": 5.4, "plasma_energy_by_axis_eV": {"a": 5.6, "c": 5.1}, "root_mean_square_fermi_speed_1e6_m_per_s": 0.88, "states_of_both_spins_at_fermi_level_per_eV_per_atom": 0.29, "electron_phonon_coupling_lambda": 0.28, "transport_electron_phonon_coupling": 0.29, "phonon_energy_below_which_half_of_the_transport_coupling_lies_meV": 7.7, "phonon_energy_below_which_half_of_the_resistivity_at_77K_lies_meV": 6.9}, "ground_state": {"method": "r²SCAN", "program": "dft", "energy_above_hull_meV_per_atom": 5, "magnetic_order": "none"}, "notes_on_the_results": {"notes": ["In μΩ cm, the resistivity is 1207 times the transport coupling, λ_tr, over the square of the plasma energy in eV, times 0.98 for how fully 300 K excites the phonons, and times 0.96 for the rest: the current favours the states that scatter least, and the bands change within kT of the Fermi level. The rise with temperature and the value at 77 K are by Ziman's formula, which at 77 K lay 10 to 80% above the full Boltzmann equation in our tests.", "The wire is a square one along a, the best of three directions at right angles, whose walls scatter every electron diffusely. Wires in other directions may differ: in our two tests on cubic metals, they gave up to 7% more in NiAl, and about twice as much in ReO₃."]}, "run_times": {"this_property": ["r²SCAN single point, 2 runs (7 atoms): 11 s (4×4×4 k-mesh) and 23 s (9×9×9 k-mesh) on 4 vCPUs (Intel Xeon).", "r²SCAN relaxation (7 atoms, 7×7×7 k-mesh, 2 steps): 18 s on 4 vCPUs (Intel Xeon).", "r²SCAN DFPT electron–phonon coupling with its ground state, Boltzmann resistivity and Eliashberg equations (7 atoms, 6×6×6 k-mesh, 2×2×2 q-mesh, 16×16×16 fine k- and q-mesh): 12 min on 16 vCPUs (Intel Xeon).", "Together these used 3.3 vCPU-hours."]}}